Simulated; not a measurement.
{"formula": "Li4ZnTeO6", "space_group": "C2", "property": "refractive index and optical absorption", "method": {"name": "r²SCAN by independent particles, moved to HSE06's gap, without excitons, local fields, phonons or spin–orbit coupling", "program": "dft", "known_error": "In our tests on 54 crystals with direct gaps over 1.2 eV, it missed the refractive index measured below the gap by 3% on average, while Abbe numbers were about a quarter too high, and absorption near the edge was often only half the measured."}, "notes": ["If p, d or f levels of Te form a band edge, spin–orbit coupling mixes them, which can brighten a weak or forbidden transition, though not one that parity forbids, and can shrink the spread between polarisations.", "The remaining notes are on the crystal's structure and ground state.", "The gap in r²SCAN is typically 20 to 30% too narrow, by our tests."], "structure": {"cell": {"a": 5.196, "b": 8.915, "c": 5.14, "beta": 110.51}, "sites": [["Li", "2a", 0, 0, 0], ["Li", "2a", 0, 0.3248, 0], ["Li", "2a", 0, 0.6633, 0], ["Li", "2b", 0, 0.1623, 0.5], ["Zn", "2b", 0, 0.8303, 0.5], ["Te", "2b", 0, 0.4959, 0.5], ["O", "4c", 0.2285, 0.4946, 0.2751], ["O", "4c", 0.2267, 0.6509, 0.7359], ["O", "4c", 0.2342, 0.3443, 0.7356]], "relaxed_in": "r²SCAN", "starting_structure": "a calculated one from the Open Quantum Materials Database"}, "values": {"refractive_index_at_long_wavelengths": 1.8, "electronic_permittivity": 3.23, "refractive_index_at_589_nm": 1.82, "refractive_index_at_589_nm_by_polarisation": {"nearly perpendicular to the ab plane": 1.81, "along b": 1.83, "at 4° from a": 1.83}, "birefringence_at_long_wavelengths": 0.022, "birefringence_at_589_nm": 0.023, "abbe_number": 52, "onset_of_direct_absorption_at_1_per_μm_eV": 5.69, "onset_above_band_gap_eV": 0.91, "onset_of_direct_absorption_at_10_per_μm_eV": 6.01, "direct_absorption_at_589_nm_per_μm": 0, "efficiency_of_an_ideal_solar_cell_0.5_μm_thick_by_direct_absorption_percent": 0.0}, "ground_state": {"method": "r²SCAN", "program": "dft", "energy_above_hull_meV_per_atom": 0, "magnetic_order": "none"}, "notes_on_the_results": {"notes": ["Every transition is moved up by 1.25 eV, which makes the least direct gap 4.93 eV, as in HSE06. The band gap in HSE06 is 4.78 eV, and without phonons nothing is absorbed between the two.", "The transition across r²SCAN's least direct gap, at Γ, is weak: its Kane energy 2|p|²/m is 0.04 eV, as a mean over polarisations. The first transition at that point whose mean Kane energy is 1 eV or more lies 0.76 eV higher.", "Direct absorption that is under 1 per μm, but can still matter in a thick piece, begins at the least direct gap of 4.93 eV.", "Some polarisation reaches 1 per μm at 5.59 eV, and at 5.75 eV all of them do, a spread of 0.16 eV. The first polarisation lies at 4° from a and the last along b, 90° apart.", "Up to 12 eV, the mean ε₂, smoothed by 0.1 eV, has peaks of 1.5 at 7.0 eV, 5.0 at 10.1 eV and 5.2 at 11.6 eV.", "The onsets share the error of HSE06's gap. In our tests on crystals other than halides to which it gave 4 to 6 eV, HSE06 missed 14 measured band gaps by 0.4 eV on average, nearly always too narrow, and 28 edges of absorption by as much, either way."]}, "run_times": {"this_property": ["HSE06 single point with band energies (12 atoms, 60 k-points, bands at 6 k-points): 9 s on 16 vCPUs (AMD EPYC).", "r²SCAN single point with independent-particle optics (12 atoms, 180 k-points, 67 bands, k·p interpolation between the k-points): 63 s on 4 vCPUs (Intel Xeon).", "r²SCAN single point with independent-particle optics (12 atoms, 180 k-points, 1 k-point for the optics, 19 empty bands): 34 s on 4 vCPUs (Intel Xeon).", "Together these used 8.9 vCPU-minutes."]}}